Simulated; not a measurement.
{"material": "amorphous Sn₄₀Ga₃₆Al₂₄ oxide", "nominal_atomic_percent": {"Al": 8.89, "Ga": 13.33, "O": 62.96, "Sn": 14.81}, "how_its_cells_were_made": "The learned potential PET-MAD-S 1.6 cooled 6 melts of about 99 atoms (starting temperature 3500 to 3900 K) at 77 to 85 K/ps, with its pressure corrected to DFT's, to 45% of their starting temperature, and then to 300 K in a few ps. VASP, in r²SCAN+rVV10 without spin, then relaxed each glass's atoms and volume at 0 K. Springs kept the hot anions from pairing. So fast a quench leaves more disorder than a real glass has, and the composition may really crystallise or unmix.", "cell": "Number 6 of 6. One cell's values scatter about the glass's.", "atoms_in_the_cell": {"Al": 9, "Ga": 13, "O": 61, "Sn": 14}, "structure": {"method": "A learned potential's quench, last relaxed in r²SCAN+rVV10 by our DFT code.", "cubic_cell_side_angstrom": 10.537, "positions_angstrom": {"Al": [[0.64, 4.05, 2.32], [9.6, 4.94, 6.28], [10.1, 6.8, 3.99], [1.89, 1.58, 0.55], [7.08, 6.07, 4.69], [2.22, 4.69, 10.24], [10.5, 1.42, 8.79], [4.96, 7.92, 6.52], [7.24, 0.09, 0.58]], "Ga": [[7.7, 2.29, 6.32], [5.93, 0.47, 4.93], [5.71, 2.94, 0.3], [5.87, 3.71, 4.02], [8.16, 4.25, 9.08], [3.93, 4.95, 2.18], [3.76, 6.85, 9.41], [9.61, 6.83, 9.0], [7.61, 8.72, 5.09], [3.03, 10.49, 6.01], [8.3, 8.67, 2.58], [8.05, 5.31, 1.66], [6.86, 6.93, 9.87]], "O": [[1.11, 2.2, 7.67], [6.57, 5.4, 8.94], [0.83, 4.81, 6.14], [2.6, 1.21, 2.13], [6.5, 7.42, 5.8], [10.09, 0.74, 5.38], [3.73, 3.84, 6.94], [0.86, 7.44, 5.12], [9.68, 10.41, 8.45], [6.23, 4.84, 5.66], [7.03, 7.51, 3.44], [6.68, 0.04, 9.47], [3.8, 0.61, 7.77], [7.14, 3.28, 7.74], [3.36, 7.31, 5.7], [7.09, 9.03, 1.28], [4.56, 6.53, 7.72], [4.07, 4.11, 4.09], [7.05, 4.94, 3.29], [6.64, 2.25, 4.83], [2.35, 2.94, 9.96], [0.53, 2.43, 1.29], [3.77, 0.36, 0.06], [1.52, 9.83, 7.02], [2.04, 9.75, 4.51], [9.21, 6.98, 2.17], [7.47, 3.5, 0.27], [9.21, 5.36, 7.9], [6.06, 1.22, 1.21], [9.33, 4.02, 2.15], [4.15, 6.62, 2.96], [0.46, 7.51, 7.8], [8.9, 6.02, 5.04], [7.16, 10.04, 3.94], [9.47, 2.69, 9.4], [4.89, 3.11, 9.21], [3.58, 5.67, 0.34], [2.44, 3.91, 2.04], [0.09, 8.0, 10.26], [8.73, 5.76, 10.33], [9.53, 8.62, 3.95], [6.53, 6.23, 1.03], [1.13, 0.52, 9.85], [8.11, 8.0, 9.03], [2.97, 8.57, 9.06], [0.95, 3.07, 3.89], [4.57, 1.22, 3.79], [0.68, 5.75, 3.08], [9.28, 3.23, 6.01], [5.17, 7.97, 10.31], [5.77, 8.9, 7.81], [8.86, 8.85, 6.42], [0.75, 5.1, 0.52], [7.14, 0.53, 6.6], [1.76, 8.18, 2.12], [2.54, 1.72, 5.51], [4.65, 9.64, 5.59], [2.27, 5.69, 8.71], [5.13, 3.58, 1.88], [4.36, 9.11, 2.65], [8.8, 0.58, 1.05]], "Sn": [[3.19, 2.45, 8.19], [1.02, 9.21, 8.89], [4.66, 9.85, 9.16], [2.91, 2.56, 3.66], [9.15, 2.48, 0.87], [0.54, 6.89, 1.32], [5.49, 4.58, 7.51], [0.58, 2.39, 5.71], [4.4, 0.41, 1.97], [1.87, 6.35, 6.8], [7.79, 9.71, 7.97], [0.17, 9.42, 5.51], [2.78, 8.02, 3.8], [5.56, 7.69, 1.95]]}}, "density": {"method": "The volume that VASP's r²SCAN+rVV10 gave after the learned potential's quench.", "known_error": "It was 4% from the measured density (root mean square) in 45 oxide glasses and dense films.", "g_per_cm3": 5.38}, "thermal_conductivity": {"method": "Calculated by the harmonic theory of Allen and Feldman, in r²SCAN+rVV10 without spin, by our plane-wave PAW DFT code. That relaxed the cell's atoms again at its volume, to 0.003 eV/Å, and found its force constants by perturbation theory, at 500 eV and Γ. They were interpolated to 4×4×4 wavevectors, with the long-ranged forces of the Born charges. A mode's diffusivity sums its couplings to the others by the heat flux, and we gave that sum's delta function a Gaussian's standard deviation of 1.2 meV, which is four spacings of the lower half of the modes. The modes have Bose–Einstein statistics, and the structure is frozen at every temperature. Anharmonicity, the long free paths of sound waves, any electrons' heat and a film's interfaces are left out.", "known_error": "It usually reads low, and it failed its check on films. For about 55 bulk oxide glasses at room temperature, it gave a median 0.8 of the measured value, and 0.65 to 1.1 for eight in ten. About a quarter of those were measured as diffusivities, which we multiplied by our own heat capacities. For 19 oxide and nitride films the median was 0.8 too, but that range was 0.5 to 1.6, and it predicted the changes between one laboratory's films no better than assuming none. In–Zn and In–Ga–Zn oxides read 0.45 to 0.75, and no oxide of Hf or Zr could be checked. Other temperatures are nearly unchecked, and the cold values can be much lower still, as Si₃N₄'s was at 100 K.", "at_300_k_w_per_m_k": 0.838, "along_x_y_and_z_at_300_k_w_per_m_k": [0.842, 0.825, 0.845], "by_temperature_w_per_m_k": {"100 K": 0.417, "150 K": 0.578, "200 K": 0.694, "250 K": 0.777, "300 K": 0.838, "400 K": 0.914, "500 K": 0.957, "600 K": 0.984}}, "dielectric_response": {"method": "Perturbation theory in r²SCAN+rVV10 by our DFT code, on a shifted 2×2×2 mesh, with the ions' part from the harmonic modes at Γ. One soft mode can dominate that part in a cell.", "known_error": "These weren't themselves checked against measurements. In 356 oxide cells both constants were a median 2% above those of a method in VASP, whose static constant erred by about 25% against measured oxides. That one was 1.6 to 1.8 times too high for five of nine films with much La or Zr, and only 0.4 to 0.6 of the four highest measured constants, those of Nb₂O₅, SrTa₂O₆, LaLuO₃ and a bismuth borate.", "electronic_dielectric_constant": 3.69, "static_dielectric_constant": 13.9, "mean_born_charges_e": {"Al": 2.89, "Ga": 3.04, "O": -1.99, "Sn": 3.98}}, "run_times": ["r²SCAN+rVV10 relaxation, perturbation theory with a field and Allen–Feldman sums in our DFT code (97 atoms): 537 s on 16 vCPUs (AMD EPYC)."]}